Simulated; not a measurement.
{"formula": "Sr2Rh4PtSn3", "space_group": "P-4m2", "property": "plasma frequency and Fermi velocity", "method": {"name": "r²SCAN", "program": "The DFT code and BoltzTraP2 26.3.1", "known_error": "In our tests on 28 metals, its plasma frequencies missed the measured ones by 13% in the median and were mostly too high, most of all in the magnets Fe and FeSn, at 1.7 and 2.6 times the measured."}, "notes": ["BoltzTraP2 interpolated the bands from 252 irreducible k-points. The sums over the Fermi surface are at 300 K, without spin–orbit coupling. The plasma frequency is Drude's, unscreened. All electrons are taken to have one mean free path λ, which isn't calculated. Correlations that make electrons heavier are left out."], "values": {"plasma_frequency_eV": 2.76, "rms_fermi_velocity_1e5_m_per_s": 4.32, "resistivity_times_mean_free_path_1e-16_ohm_m2": 30.0, "lowest_plasma_frequency_eV": 2.67, "highest_plasma_frequency_eV": 2.8, "resistivity_times_mean_free_path_along_best_axis_1e-16_ohm_m2": 29.8, "resistivity_times_mean_free_path_along_worst_axis_1e-16_ohm_m2": 30.1}, "structure": {"cell": {"a": 4.454, "c": 10.811}, "sites": [["Sr", "2g", 0, 0.5, 0.2526], ["Rh", "1a", 0, 0, 0], ["Rh", "1b", 0.5, 0.5, 0], ["Rh", "2g", 0, 0.5, 0.6297], ["Pt", "1c", 0.5, 0.5, 0.5], ["Sn", "1d", 0, 0, 0.5], ["Sn", "2g", 0, 0.5, 0.8726]], "relaxed_in": "r²SCAN", "starting_structure": "a calculated one from the Alexandria database"}, "ground_state": {"method": "r²SCAN", "program": "dft", "energy_above_hull_meV_per_atom": 66, "magnetic_order": "none"}, "notes_on_the_results": {"notes": ["The plasma frequency is 2.80 eV in the ab plane and 2.67 along c, with a root mean square of 2.76. On their own k-mesh, these sums have 0.33 states per eV and atom at the Fermi level.", "The resistivity times λ is 30.1 × 10⁻¹⁶ Ω m² in the ab plane and 29.8 along c, with a harmonic mean of 30.0."]}, "run_times": {"this_property": ["r²SCAN single point with band energies (10 atoms, 200 k-points, bands at 50 k-points): 62 s on 4 vCPUs (AMD EPYC).", "r²SCAN single point with band energies, 4 runs (10 atoms, 200 k-points): from 14 s (bands at 105 k-points) to 26 s (bands at 320 k-points) on 16 vCPUs (AMD EPYC), summing to 84 s.", "BoltzTraP2, band interpolation and Boltzmann transport, 3 runs (10 atoms, 9 bands): from 4 s (50 irreducible k-points) to 5 s (105 irreducible k-points) on 4 vCPUs (Intel Xeon), summing to 13 s.", "Together these used 27 vCPU-minutes."]}}